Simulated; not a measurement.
{"formula": "SrAg2Ga2", "space_group": "I4/mmm", "property": "electric field gradients and quadrupole couplings", "method": {"name": "r²SCAN", "program": "dft", "known_error": "In our tests on 74 crystals, 83 quadrupole couplings of various elements lay typically 10% from the measured ones, and within 25% four times in five, though small ones can be far off."}, "caution": "Some of these results are doubtful; see the notes after them.", "structure": {"cell": {"a": 4.664, "c": 10.058}, "sites": [["Sr", "2a", 0, 0, 0], ["Ag", "4d", 0, 0.5, 0.25], ["Ga", "4e", 0, 0, 0.3753]], "relaxed_in": "r²SCAN", "starting_structure": "a calculated one from the Alexandria database"}, "values": {"sites": null}, "ground_state": {"method": "r²SCAN", "program": "dft", "energy_above_hull_meV_per_atom": 23, "magnetic_order": "none"}, "notes_on_the_results": {"notes": ["The gradients are for atoms at rest. Vzz is the tensor's principal value of largest size, in 10²¹ V/m², and η its asymmetry. C_Q is the size of eQVzz/h, for ⁶⁹Ga, which has spin 3/2 and Q = +171 mb (Stone, IAEA, INDC(NDS)-0833, 2021). None is given as a value, since a gradient at Ga didn't settle.", "The gradient at Ga didn't settle, since its Vzz of about +0.12 changes by 0.17 on a coarser mesh of k-points.", "Vzz at other sites: Sr +0.39, Ag +5.96.", "At another element's site that isn't called unsure, a coarser mesh of k-points may change the gradient by up to a quarter, or by 0.04 × 10²¹ V/m² where it is small.", "The remaining notes are on the crystal's structure and ground state.", "Learned potentials relaxed some other structures of this formula and put them higher, and DFT didn't calculate them, so one may still be lower."]}, "run_times": {"this_property": ["r²SCAN single point with electric field gradients, 2 runs (5 atoms): 16 s (2,025 k-points) and 26 s (3,888 k-points) on 4 vCPUs (AMD EPYC)."]}}